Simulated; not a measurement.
{"formula": "Y(OH)2I", "space_group": "P2_1/m", "property": "relaxed structure and formation energy", "method": {"name": "r²SCAN+rVV10", "program": "dft", "known_error": "On layered crystals in our tests, it missed measured formation enthalpies by 0.08 eV per atom and volumes by 1.9% on average. Its competing phases and elements may have used any of our builds. Put on one zero, their energies agreed within 0.13 meV per atom in nine of ten, but about one magnetic run in fifty ended in another state."}, "notes": ["A learned potential took the relaxation's first steps, and DFT finished it. No distortion of lower symmetry was looked for, except any that an order of spins or orbitals brings, so the crystal may be unstable against one.", "The values with spin–orbit coupling rest on a further run, with no atom moved. All the others leave it out.", "The hull is built from a list of measured and predicted phases of these elements, in the same method. Most of those were relaxed by a learned potential and then loosely by DFT, which in a few left the potential's cell as it was.", "In our tests the cohesive energies of 22 transition metals missed by 0.4 eV per atom on average, and a compound carries its elements' errors in proportion.", "The formation energy leaves out zero-point energy, which matters with so much hydrogen.", "A label such as O1 counts that element's sites, in the structure's order.", "The gap in r²SCAN+rVV10 is typically 20 to 30% too narrow, by our tests.", "With spin–orbit coupling a gap in r²SCAN+rVV10 is usually too narrow, so it needn't be nearer the real one than the gap without."], "caution": "Some of these results are doubtful; see the notes after them.", "structure": {"cell": {"a": 6.316, "b": 3.781, "c": 7.486, "beta": 107.18}, "sites": [["Y", "2e", 0.2165, 0.25, 0.4087], ["O", "2e", 0.0482, 0.25, 0.6439], ["O", "2e", 0.6085, 0.25, 0.4301], ["H", "2e", 0.1412, 0.25, 0.7728], ["H", "2e", 0.6146, 0.25, 0.3023], ["I", "2e", 0.7168, 0.25, 0.9153]], "relaxed_in": "r²SCAN+rVV10", "before_relaxation": {"source": "a calculated one, made by putting other elements into a structure from the Materials Project or the Crystallography Open Database and relaxing it with the learned potential PET-OMat", "space_group": "P2_1/m", "cell": {"a": 6.397, "b": 3.778, "c": 7.514, "beta": 106.2}, "sites": [["Y", "2e", 0.2184, 0.25, 0.4097], ["O", "2e", 0.0471, 0.25, 0.645], ["O", "2e", 0.6077, 0.25, 0.4292], ["H", "2e", 0.1395, 0.25, 0.7734], ["H", "2e", 0.6127, 0.25, 0.3], ["I", "2e", 0.7214, 0.25, 0.9209]]}}, "values": {"formation_energy_eV_per_atom": -2.074, "energy_above_hull_meV_per_atom": 2, "cohesive_energy_eV_per_atom": 4.77, "band_gap_eV": 2.95, "gap_is_direct": true, "least_direct_gap_eV": 2.95, "density_g_per_cm3": 4.86, "volume_Å3_per_atom": 14.23, "magnetic_order": "none", "formation_energy_with_spin_orbit_eV_per_atom": -2.07, "band_gap_with_spin_orbit_eV": 2.75, "least_direct_gap_with_spin_orbit_eV": 2.75, "dimensions_of_bonding": 2, "is_polar": false, "nearest_neighbours_Å": {"O–H": 0.97, "Y–O": 2.31, "H–I": 2.93}, "neighbours": {"Y": "6 O at 2.31 to 2.48 Å and 2 I at 3.20 Å [2 more I at 4.09 to 4.16 Å]", "O1": "1 H at 0.97 Å and 3 Y (1 at 2.31 and 2 at 2.48 Å)", "O2": "1 H at 0.97 Å and 3 Y (2 at 2.34 and 1 at 2.43 Å)", "H1": "1 O at 0.97 Å, facing 2 I at 2.93 Å (O–H···I 138°)", "H2": "1 O at 0.97 Å, facing 1 I at 3.15 Å (O–H···I 171°)", "I": "4 H at 2.93 Å (bonded to other atoms) and 2 Y at 3.20 Å (Y–I–Y 72°)"}, "shortest_distances_of_other_pairs_Å": {"Y–Y": 3.78}, "lowest_mixture_of_other_formulas": [{"formula": "YI3·6H2O", "space_group": "P2/c", "share_of_atoms": 0.407, "formation_energy_eV_per_atom": -1.236, "structure_is_by_analogy": true}, {"formula": "YOI", "space_group": "P4/nmm", "share_of_atoms": 0.333, "formation_energy_eV_per_atom": -3.046, "structure_is_from": "the Materials Project"}, {"formula": "Y(OH)3", "space_group": "P6_3/m", "share_of_atoms": 0.259, "formation_energy_eV_per_atom": -2.151, "structure_is_from": "the Materials Project"}], "energy_above_that_mixture_meV_per_atom": 2}, "notes_on_the_results": {"notes": ["Through its 6 O and 2 I, Y shares faces with 2 Y, and edges with 4 Y.", "The strongest bonds, judged by their lengths, form layers, and the shortest contact between those is H–I at 2.93 Å. Between atoms other than H it is O–I at 3.71 Å.", "The formation energy is relative to hcp Y (ferromagnetic in r²SCAN+rVV10, unlike the real metal; the moments lower that metal by about 40 meV per Y atom), O₂ molecules, H₂ molecules and solid I₂.", "Another structure of this formula, one built by analogy with a form of TmO₂H₂Cl, in space group Pnma, lies 1 meV per atom above the crystal, which counts as a tie, and has nearly the same volume.", "No moments survive from a start with parallel spins.", "The band gap is direct, at Γ."]}, "run_times": {"relaxation_and_ground_state": ["r²SCAN+rVV10 single point, 2 runs (12 atoms): 9 s (36 k-points) and 16 s (50 k-points, spin-polarised) on 4 vCPUs (Intel Xeon).", "r²SCAN+rVV10 relaxation, 2 runs (12 atoms): 6 s (50 k-points, 9 steps) and 7 s (210 k-points, 2 steps) on 16 vCPUs (AMD EPYC).", "r²SCAN+rVV10 single point with band energies (12 atoms, 48 k-points, bands at 112 k-points): 7 s on 16 vCPUs (AMD EPYC).", "r²SCAN+rVV10 single point with band energies (12 atoms, 48 k-points, bands at 13 k-points): 6 s on 4 vCPUs (AMD EPYC).", "r²SCAN+rVV10+SOC single point with band energies, 2 runs (12 atoms, 36 k-points): 7 s (bands at 13 k-points) and 8 s (with a search for the band edges over many further k-points) on 16 vCPUs.", "Together these used 11 vCPU-minutes."]}}